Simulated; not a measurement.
{"formula": "Ca2CoIrO6", "space_group": "P2_1/c", "property": "surface energy and band edges", "of": {"face": "(0 0 1)", "termination": "half a plane of Ca2O2, with 2 O at 1.51 Å, CoIr at 1.88 Å, 2 O at 2.26 Å, Ca2O2 at 3.81 Å and 2 O at 5.35 Å beneath it as cut"}, "method": {"name": "r²SCAN+U (U = 2.3 eV on Co) on a slab", "program": "dft", "known_error": "Magnets with a gap are untested, and on ten faces of other crystals ionisation energies were on average 0.8 eV too low in r²SCAN and 0.4 eV off in HSE06, and up to 1.7 and 1.1 too low. No slab in those tests had a U."}, "notes": ["The slab was started in the crystal's magnetic order, and no other was tried at the face.", "The moments are sizes, for each element's outermost atoms, however deep those lie. Each is within a sphere whose radius is about 0.4 of its atom's shortest bond, so a change in that bond at the face changes the value by that alone.", "The cut leaves half of one plane on each side, and a face that ends in a whole plane can have very different values.", "The cut breaks 26.8 Ca–O (2.34 to 2.71 Å) and 6.7 Co–O (2.05 to 2.06 Å) bonds per nm², for the two new faces together.", "In the slab's middle, the orbitals that have a U started from the crystal's own filling. Near its faces they went on from a thinner slab's, which had started from that too. The free atoms were slightly shaken. The outer ions' other fillings weren't searched, and one may lie lower.", "The slab is bare and stoichiometric. A learned potential (PET-OMat) chose its cut and starting positions, from which r²SCAN+U relaxed it, with its middle held. A reconstruction may have been missed.", "The remaining notes are on the crystal's structure and ground state.", "With spin–orbit coupling a gap in r²SCAN+U is usually too narrow, so it needn't be nearer the real one than the gap without.", "The magnetic orders were compared without spin–orbit coupling, which is strong on Ir, and can change which is lowest.", "r²SCAN+U can choose the wrong magnetic order, or give one to a crystal that really has none."], "caution": "Some of these results are doubtful; see the notes after them.", "structure": {"cell": {"a": 5.358, "b": 5.574, "c": 9.347, "beta": 124.7}, "sites": [["Ca", "4e", 0.2328, 0.0605, 0.7482], ["Co", "2a", 0, 0, 0], ["Ir", "2d", 0.5, 0, 0.5], ["O", "4e", 0.1616, 0.1919, 0.4542], ["O", "4e", 0.2612, 0.7111, 0.4482], ["O", "4e", 0.3517, 0.0298, 0.2575]], "relaxed_in": "r²SCAN+U (U = 2.3 eV on Co)", "starting_structure": "a calculated one from the Materials Project", "slab": {"atoms": 120, "thickness_A": 23.1, "surface_cell": {"a": 7.73, "b": 7.73, "gamma": 92.3}}}, "values": {"surface_energy_J_per_m2": 1.44, "ionisation_energy_eV": 3.97, "electron_affinity_eV": 3.2, "gap_at_face_eV": 0.76, "tensile_surface_stress_averaged_over_directions_N_per_m": 1.2, "outer_atoms_move_out_from_slab_middle_A": {"O": 0.04, "Ca": -0.32}, "moment_within_spheres_of_topmost_atoms_μB": {"Co": 2.49, "Ir": 1.05}, "their_moment_within_spheres_in_the_crystal_μB": {"Co": 2.6, "Ir": 1.1}}, "ground_state": {"method": "r²SCAN+U", "program": "dft", "energy_above_hull_meV_per_atom": 7, "magnetic_order": "antiferromagnetic"}, "notes_on_the_results": {"notes": ["A calculation of the band edges in HSE06 failed.", "The values leave out spin–orbit coupling, which takes the crystal's gap from 0.76 to 0.60 eV, and can move both band edges.", "Another cut of this face, which the learned potential puts about as low or lower, wasn't calculated to the end or failed a check.", "The remaining notes are on the crystal's structure and ground state.", "In its magnetic order, a distortion shifts atoms by up to 0.02 Å, which is averaged out in the structure that is given.", "The ground state's band edges weren't searched for again with spin–orbit coupling, so its gap with that may be too wide.", "The crystal has moments on Ir, which has no U, and in our tests on such compounds the gap in r²SCAN+U was typically a third of HSE06's."]}, "run_times": {"this_property": ["The learned potential PET-OMat, first guess at the structure, which DFT may not use (40 atoms): 10 s on 4 vCPUs (AMD EPYC).", "The learned potential PET-OMat, screening and relaxations of candidate slabs, 4 runs: from 1.9 min (at most 96 atoms, 1 face) to 11 min (at most 200 atoms, 9 faces) on 16 vCPUs (AMD EPYC), summing to 19 min.", "r²SCAN+U relaxation in a fixed cell, 13 runs (spin-polarised): from 4.0 min (40 atoms, 63 k-points, 5 steps) to 28 min (80 atoms, 9 k-points, cell with vacuum, 15 steps) on 16 vCPUs (Intel Xeon), summing to 2.5 h.", "r²SCAN+U relaxation in a fixed cell, 2 runs (spin-polarised): 10 min (40 atoms, 441 k-points, 6 steps) and 19 min (120 atoms, 25 k-points, cell with vacuum, 8 steps) on 32 vCPUs (Intel Xeon).", "r²SCAN+U single point, 19 runs (spin-polarised): from 72 s (40 atoms, 63 k-points) to 17 min (120 atoms, 16 k-points, cell with vacuum) on 16 vCPUs (Intel Xeon), summing to 1.9 h.", "r²SCAN+U single point, 2 runs (120 atoms, 49 k-points, spin-polarised, cell with vacuum): 9.0 to 38 min each on 32 vCPUs (Intel Xeon).", "r²SCAN+U single point with band energies, 5 runs (spin-polarised): from 43 s (40 atoms, 16 k-points, bands at 1 k-point) to 25 min (120 atoms, 16 k-points, bands at 20 k-points, cell with vacuum) on 16 vCPUs (Intel Xeon), summing to 62 min.", "HSE06 single point with band energies (40 atoms, 16 k-points, bands at 1 k-point, spin-polarised): 3.4 min on 32 vCPUs (Intel Xeon).", "HSE06 single point, with its SCF unconverged, 4 runs (80 atoms, spin-polarised, cell with vacuum): from 16 min to 43 min (both of those: 9 k-points) on 32 vCPUs (Intel Xeon), summing to 1.8 h.", "HSE06 single point, 2 runs (80 atoms, 4 k-points, spin-polarised, cell with vacuum): 3.8 to 3.9 h each on 32 vCPUs (Intel Xeon).", "HSE06 single point, unfinished, 2 runs (80 atoms, 9 k-points, spin-polarised, cell with vacuum): 6.3 to 8.3 h each on 32 vCPUs (Intel Xeon).", "Together these used 906 vCPU-hours.", "These runs were for 6 cuts of its faces together."]}}